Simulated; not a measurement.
{"formula": "V6Mn5Ga", "space_group": "Immm", "property": "relaxed structure and formation energy", "method": {"name": "r²SCAN", "program": "dft", "known_error": "On magnetic metals in our tests, it missed measured formation enthalpies by 0.08 eV per atom and volumes by 2% on average. Its competing phases and elements may have used any of our builds. Put on one zero, their energies agreed within 0.13 meV per atom in nine of ten, but about one magnetic run in fifty ended in another state."}, "notes": ["A learned potential took the relaxation's first steps, and DFT finished it. No distortion of lower symmetry was looked for, except any that an order of spins or orbitals brings, so the crystal may be unstable against one.", "The hull is built from a list of measured and predicted phases of these elements, in the same method. Most of those were relaxed by a learned potential and then loosely by DFT, which in a few left the potential's cell as it was.", "In our tests the cohesive energies of 22 transition metals missed by 0.4 eV per atom on average, and a compound carries its elements' errors in proportion.", "The states at the Fermi level are averaged over about 0.1 eV.", "A label such as V1 counts that element's sites, in the structure's order.", "The formation energy is relative to bcc V, antiferromagnetic δ-Mn (lower in r²SCAN than its usual form) and α-Ga.", "Our list of phases has no other structure of this formula, so none was compared.", "r²SCAN can give a metal moments that are too large, or that the real one lacks, and can choose the wrong order.", "r²SCAN's large moments on V made several metals' volumes over 5% too large in our tests."], "structure": {"cell": {"a": 4.239, "b": 6.026, "c": 12.755}, "sites": [["V", "4g", 0, 0.2403, 0], ["V", "8l", 0, 0.2536, 0.3315], ["Mn", "2b", 0, 0.5, 0.5], ["Mn", "4i", 0, 0, 0.1678], ["Mn", "4j", 0.5, 0, 0.3358], ["Ga", "2c", 0.5, 0.5, 0]], "relaxed_in": "r²SCAN", "before_relaxation": {"source": "a calculated one from the Alexandria database", "space_group": "Immm", "cell": {"a": 4.085, "b": 5.842, "c": 12.262}, "sites": [["V", "4g", 0, 0.2359, 0], ["V", "8l", 0, 0.2555, 0.3293], ["Mn", "2b", 0, 0.5, 0.5], ["Mn", "4i", 0, 0, 0.168], ["Mn", "4j", 0.5, 0, 0.3358], ["Ga", "2c", 0.5, 0.5, 0]]}}, "values": {"formation_energy_eV_per_atom": -0.202, "energy_above_hull_meV_per_atom": 47, "cohesive_energy_eV_per_atom": 4.12, "band_gap_eV": 0.0, "states_at_fermi_level_per_eV_per_atom": 0.73, "unenhanced_sommerfeld_coefficient_mJ_per_K2_per_mol_of_atoms": 1.71, "density_g_per_cm3": 6.63, "volume_Å3_per_atom": 13.58, "magnetic_order": "ferrimagnetic", "kind_of_order_is_decided_in_this_method": true, "net_moment_μB_per_formula_unit": 0.47, "dimensions_of_bonding": 3, "is_polar": false, "nearest_neighbours_Å": {"V–Mn": 2.57, "V–Ga": 2.63}, "neighbours": {"V1": "6 Mn (2 at 2.57, 2 at 2.58 and 2 at 2.61 Å), 2 Ga at 2.63 Å and 6 V (1 at 2.90, 4 at 3.02 and 1 at 3.13 Å)", "V2": "7 Mn (3 at 2.59, 1 at 2.60 and 3 at 2.61 Å), 1 Ga at 2.64 Å and 6 V (3 at 2.97, 2 at 3.02 and 1 at 3.06 Å)", "Mn1": "8 V (4 at 2.57 and 4 at 2.61 Å), 4 Mn at 3.01 Å and 2 Ga at 3.01 Å", "Mn2": "8 V (2 at 2.58 and 6 at 2.59 Å) and 6 Mn at 3.01 Å", "Mn3": "8 V (2 at 2.60 and 6 at 2.61 Å), 2 Ga at 2.98 Å and 4 Mn at 3.01 Å", "Ga": "8 V (4 at 2.63 and 4 at 2.64 Å) and 6 Mn (4 at 2.98 and 2 at 3.01 Å)"}, "lowest_mixture_of_other_formulas": [{"formula": "V5Mn6Ga", "space_group": "Immm", "share_of_atoms": 0.5, "formation_energy_eV_per_atom": -0.256, "structure_is_from": "Alexandria"}, {"formula": "VMn", "space_group": "Pm-3m", "share_of_atoms": 0.333, "formation_energy_eV_per_atom": -0.224, "structure_is_from": "the Materials Project"}, {"formula": "V3Ga", "space_group": "Fm-3m", "share_of_atoms": 0.167, "formation_energy_eV_per_atom": -0.278, "structure_is_from": "our own calculations"}], "energy_above_that_mixture_meV_per_atom": 47}, "run_times": {"relaxation_and_ground_state": ["The learned potential PET-OMat, first guess at the structure, which DFT may not use (12 atoms): 8 s on 4 vCPUs (Intel Xeon).", "r²SCAN single point (12 atoms, 64 k-points, spin-polarised): 59 s on 4 vCPUs (Intel Xeon).", "r²SCAN single point (12 atoms, 243 k-points, spin-polarised, light settings): 36 s on 16 vCPUs (AMD EPYC).", "r²SCAN relaxation, 3 runs: from 15 s (12 atoms, 240 k-points, 8 steps) to 41 s (24 atoms, 120 k-points, spin-polarised, 7 steps) on 16 vCPUs, summing to 77 s.", "r²SCAN single point, 42 runs (12 atoms): from 7 s (243 k-points, light settings) to 89 s (243 k-points, spin-polarised, light settings) on 4 vCPUs, summing to 31 min.", "r²SCAN single point, 52 runs (spin-polarised): from 8 s to 56 s (both of those: 12 atoms, 243 k-points, light settings) on 16 vCPUs, summing to 17 min.", "r²SCAN single point with band energies (12 atoms, 540 k-points, bands at 210 k-points, spin-polarised): 28 s on 16 vCPUs (AMD EPYC).", "Together these used 7.4 vCPU-hours."]}}